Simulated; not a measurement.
{"formula": "W2OF8", "space_group": "P2/c", "property": "effective masses", "method": {"name": "r²SCAN+U+rVV10 without spin–orbit coupling or phonons, as the bare bands' conductivity masses, averaged over each edge's carriers at 300 K", "program": "The DFT code and BoltzTraP2 26.3.1"}, "notes": ["A carrier's mass is the harmonic mean over directions.", "The distance to the next band is the least at one k-point, among the states within 0.1 eV of the edge.", "Spin–orbit coupling on its heavy atoms can change the masses markedly.", "The moments are held in their order, which a real crystal may have lost at 300 K. Another order, even of nearly the same energy, can halve or double a heavy mass.", "Values are capped at 50 mₑ. A heavier mass is only rough, and the interpolation's noise can make it far too light.", "These masses can depend strongly on the U, and with the same U two codes differed by a quarter in one of our tests. Real carriers in such a crystal may hop as small polarons, which are left out.", "The remaining notes are on the crystal's structure and ground state.", "The magnetic orders were compared without spin–orbit coupling, which is strong on W, and can change which is lowest.", "r²SCAN+U+rVV10 can choose the wrong magnetic order, or give one to a crystal that really has none."], "caution": "Some of these results are doubtful; see the notes after them.", "structure": {"cell": {"a": 8.161, "b": 4.956, "c": 15.632, "beta": 108.61}, "sites": [["W", "4g", 0.0104, 0.0553, 0.1544], ["W", "4g", 0.4052, 0.2386, 0.6195], ["O", "4g", 0.2046, 0.0955, 0.6185], ["F", "2e", 0, 0.7675, 0.25], ["F", "2f", 0.5, 0.9088, 0.25], ["F", "4g", 0.0271, 0.3859, 0.1016], ["F", "4g", 0.152, 0.1181, 0.9411], ["F", "4g", 0.1627, 0.1863, 0.2796], ["F", "4g", 0.3381, 0.3866, 0.5076], ["F", "4g", 0.3669, 0.5496, 0.6757], ["F", "4g", 0.365, 0.3569, 0.8488], ["F", "4g", 0.4883, 0.0776, 0.0862]], "relaxed_in": "r²SCAN+U+rVV10 (U = 3 eV on W)", "starting_structure": "a calculated one from the Materials Project"}, "values": {"electron_mass_mₑ": "over 50", "electron_masses_by_direction_mₑ": {"at 3° from c": "over 50", "along b": "over 50", "at 3° from the normal to the bc plane": "over 50"}, "electron_density_of_states_mass_mₑ": 22, "effective_density_of_conduction_states_at_300_K_per_cm3": 2.7e+21, "distance_to_the_next_conduction_band_of_its_spin_eV": 0.0, "hole_mass_mₑ": "over 50", "hole_masses_by_direction_mₑ": {"at 2° from a": "over 50", "at 2° from the normal to the ab plane": "over 50", "along b": "over 50"}, "hole_density_of_states_mass_mₑ": 22, "effective_density_of_valence_states_at_300_K_per_cm3": 2.5e+21, "distance_to_the_next_valence_band_of_its_spin_eV": 0.0}, "ground_state": {"method": "r²SCAN+U+rVV10", "program": "dft", "energy_above_hull_meV_per_atom": 55, "magnetic_order": "antiferromagnetic"}, "notes_on_the_results": {"notes": ["Electrons: 180 mₑ at 3° from c, 260 along b and 1600 at 3° from the normal to the bc plane, with a harmonic mean of 290. Their density-of-states mass, with all bands and valleys, is 22.4 mₑ. At the edge's own wavevector, the next band of its spin lies 0.02 eV higher. Among the states within 0.1 eV of the edge, that vertical distance falls to zero.", "Holes: 150 mₑ at 2° from a, 1500 at 2° from the normal to the ab plane and 2300 along b, with a harmonic mean of 380. Their density-of-states mass, with all bands and valleys, is 21.8 mₑ. At the edge's own wavevector, the next band of its spin lies 0.01 eV lower. Among the states within 0.1 eV of the edge, that vertical distance falls to zero.", "The magnetic cell is twice as large as the crystal's primitive cell. That folds the bands, so the next band can be the same one, brought from another wavevector.", "The interpolation failed our checks on a uniform k-mesh of 60 points, so these masses are from one of 126, with any finer points near the band edges.", "The remaining notes are on the crystal's structure and ground state.", "The crystal's relaxation moved far from the starting structure.", "A U works against bonds between atoms of Mo or W, and favours moments in their place. In this crystal, atoms of Mo or W have moments, and their polyhedra share edges or faces. Not all such neighbours really bond. But if these do, their moments, their couplings and the gap may be false, and a form with shorter bonds may be more stable. An oxide may also seem much more stable than it is: of 36 with such moments, the U lowered the energy above the hull in 28, and by over 100 meV per atom in 11.", "The ground state's band edges weren't searched for again with spin–orbit coupling, so its gap with that may be too wide.", "The gap in r²SCAN+U+rVV10 may be too narrow, but a U on Mo or W can also open a gap in a crystal that is really a metal."], "on_the_method": {"known_error": "We have no test on magnets or on bands as narrow as its electrons' and holes', whose masses depend strongly on the functional and the U, and whose real carriers often hop as small polarons."}}, "run_times": {"this_property": ["r²SCAN+U+rVV10 single point with band energies, 13 runs (88 atoms, 36 k-points, spin-polarised): from 46 s (bands at 1 k-point) to 17 min (bands at 160 k-points) on 16 vCPUs, summing to 2.0 h.", "BoltzTraP2, band interpolation and Boltzmann transport, 2 runs (88 atoms, 44 bands): 5 s (44 irreducible k-points) and 6 s (22 irreducible k-points) on 4 vCPUs.", "Together these used 32 vCPU-hours."]}}